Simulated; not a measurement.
{"formula": "CsZr2(PO4)3", "space_group": "R-3c", "property": "electronic permittivity and Born charges", "method": {"name": "HSE06 perturbation theory, with the ions held, on the structure from r²SCAN", "program": "dft", "known_error": "In our tests of HSE06 on 19 crystals without moments, the electronic permittivity was typically 2% from the measured one, and at worst 35% too low."}, "notes": ["The indices and the reflectance, at normal incidence, hold well below the gap and above the vibrations, and the polarisability is by Clausius and Mossotti's relation. A single permittivity is a mean over directions, and the single index and the reflectance follow from the mean electronic permittivity. The principal indices are listed lowest first, and the birefringence is their spread.", "Tensors have x along a and y in the plane of a and b, and a Born tensor is that of the atom at its site's listed position, with a row for each direction of the field. An element's sites are numbered in the structure's order.", "The structure's stability wasn't tested in HSE06.", "The remaining notes are on the crystal's structure and ground state.", "The gap in r²SCAN is typically 20 to 30% too narrow, by our tests."], "structure": {"cell": {"a": 8.619, "c": 25.093}, "sites": [["Cs", "6b", 0, 0, 0], ["Zr", "12c", 0, 0, 0.1531], ["P", "18e", 0.2823, 0, 0.25], ["O", "36f", 0.0262, 0.2051, 0.8965], ["O", "36f", 0.0674, 0.2177, 0.2032]], "relaxed_in": "r²SCAN", "starting_structure": "a measured one from the Crystallography Open Database"}, "values": {"electronic_permittivity": 2.86, "refractive_index": 1.69, "principal_refractive_indices": [1.676, 1.676, 1.718], "birefringence": 0.042, "reflectance_below_the_gap": 0.066, "electronic_polarisability_Å3_per_formula_unit": 24.6, "electronic_permittivity_tensor": [[2.81, 0, 0], [0, 2.81, 0], [0, 0, 2.95]], "born_charges_e": [{"site": "Cs", "mean": 1.37, "tensor": [[1.25, -0.01, 0], [0.01, 1.25, 0], [0, 0, 1.6]]}, {"site": "Zr", "mean": 5.6, "tensor": [[5.35, -0.27, 0], [0.27, 5.35, 0], [0, 0, 6.1]]}, {"site": "P", "mean": 4.33, "tensor": [[4.56, 0, 0], [0, 4.1, -0.68], [0, -0.48, 4.33]]}, {"site": "O1", "mean": -2.21, "tensor": [[-1.42, 0.79, 0.49], [0.87, -3.2, -1.15], [0.52, -1.11, -2.02]]}, {"site": "O2", "mean": -2.05, "tensor": [[-1.5, 0.57, 0.68], [0.51, -2.19, -1.1], [0.63, -1.03, -2.45]]}]}, "ground_state": {"method": "r²SCAN", "program": "dft", "energy_above_hull_meV_per_atom": 0, "magnetic_order": "none"}, "run_times": {"this_property": ["HSE06 single point (36 atoms, 9 k-points): 19 s on 16 vCPUs (AMD EPYC).", "HSE06 DFPT permittivity and Born charges with their ground state (36 atoms, 9 k-points, further k-points of its own for the field's response): 59 s on 32 vCPUs (AMD EPYC).", "Together these used 37 vCPU-minutes."]}}